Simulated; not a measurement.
{"formula": "Na4Cu3FeO8", "space_group": "R-3m", "property": "altermagnetism and spin splitting", "method": {"name": "r²SCAN+U (U = 3 eV on Cu and 2.5 eV on Fe)", "program": "dft", "known_error": "Its classing of a given order agreed with a second analysis for all 137 antiferromagnets in our tests, so it is as sure as the calculated order and structure."}, "notes": ["The remaining notes are on the crystal's structure and ground state.", "In our tests on ten oxides and oxychlorides of divalent Cu, the gap in r²SCAN with a U missed measured ones by 0.4 eV on average, and was from 1.0 too narrow to 0.4 too wide.", "r²SCAN+U can choose the wrong magnetic order, or give one to a crystal that really has none.", "Where Cu is beyond divalent, the gap and the moments can be false: r²SCAN with a U gave both to LaCuO₃, whose films are paramagnetic metals (Wang et al., arXiv:2504.07369, 2025)."], "structure": {"cell": {"a": 5.972, "c": 15.833}, "sites": [["Na", "3a", 0, 0, 0], ["Na", "9e", 0.5, 0, 0], ["Cu", "9d", 0.5, 0, 0.5], ["Fe", "3b", 0, 0, 0.5], ["O", "6c", 0, 0, 0.2328], ["O", "18h", 0.1675, 0.8325, 0.5679]], "relaxed_in": "r²SCAN+U (U = 3 eV on Cu and 2.5 eV on Fe)", "starting_structure": "a calculated one, made by putting other elements into a structure from the Materials Project or the Crystallography Open Database and relaxing it with the learned potential PET-OMat"}, "values": {"is_altermagnet": false, "largest_spin_moment_within_a_sphere_μB": 4.01}, "ground_state": {"method": "r²SCAN+U", "program": "dft", "energy_above_hull_meV_per_atom": 35, "magnetic_order": "antiferromagnetic"}, "notes_on_the_results": {"notes": ["In the calculated order, spins are parallel out to 5.17 Å, and opposed in all of the Cu–Cu pairs at 5.55 Å and in all of the Cu–Fe pairs at 5.55 Å. The real crystal's pattern can be another.", "It isn't an altermagnet, since a translation takes one spin's atoms to the other's, which makes the two spins' bands the same at every k-point. None of the orders that were searched is one."]}}